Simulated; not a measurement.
{"title": "Selective deposition: binding and first reactions of Ru(chd)(CO)₃ [tricarbonyl(1,3-cyclohexadiene)ruthenium] on amorphous SiO₂ with 4.1 OH per nm²", "notation": "A star marks what is bound to the surface. ·H marks a molecule or ligand that has taken up a hydrogen. chd is 1,3-cyclohexadiene and CO is carbonyl.", "series": [{"series": "Selective deposition: Ru(chd)(CO)₃ [tricarbonyl(1,3-cyclohexadiene)ruthenium] on each surface", "what_changes": "the surface"}, {"series": "Selective deposition: each precursor on amorphous SiO₂ with 4.1 OH per nm²", "what_changes": "the precursor"}], "method": {"slab": "The slab was cut from a glass that the learned potential PET-MAD-S 1.6 quenched from the melt, and that r²SCAN+rVV10 relaxed to zero stress. Its lower part is held, and the cut bonds there are capped with H or OH. That potential chose which silanols to condense, and annealed the top, and r²SCAN+rVV10 then chose among several forms. For this record DFT relaxed all but the 34 held atoms of the slab's 101 (Si₂₉H₁₂O₆₀), in a periodic cell of 12.05 by 12.04 Å at 91° (1.45 nm²) that is 32.5 Å high.", "dft": "Plane-wave PAW DFT, with a cutoff of 540 eV (around which the plane waves fade out), the Γ point alone, Gaussian smearing of 0.01 eV and a dipole correction. Each gas is one molecule in a box, at the same cutoff. Structures were converged on r²SCAN+rVV10's own forces, to 0.03 eV/Å unless a doubt says otherwise, by our optimiser, in which a learned potential only chooses the next point. Each energy is then a single point with a search for lower electronic states, magnetic ones included. The values in HSE06-D3(BJ), optB88-vdW, rev-vdW-DF2 and ωB97M-V are such single points on r²SCAN+rVV10's structures, and not those methods' own minima or saddles.", "search_for_poses": "Poses of the whole molecule were proposed by the learned potential PET-MAD-S 1.6.0 and another learned potential, from 240 starts and by brief heating. DFT relaxed 7 of the lowest. The bound state is the lowest that stayed whole, of those and of the reactions' own starts, and a lower one may exist.", "search_for_reactions": "The sorts of reaction were chosen by rule, from the molecule's groups and the face's sites. Each was searched with the potential PET-MAD (PET-MAD-S 1.6, learned from r²SCAN without spin), with D3(BJ) added, from many docked starts at a few sites of each kind and from the lowest poses, by climbing from half-made bonds and by driving them. A second search with a learned potential proposed further paths. DFT followed the likeliest paths of the likeliest sorts, going by their tops and by how firmly their products are held. A product is its own path's, and a lower one may lie at another site. A saddle has a negative curvature in DFT, and was followed down on both sides. No barrier was searched for between the gas, the bound state and a path's own start. A lower path, or another reaction altogether, may exist.", "warnings": "The optimiser's points go through the program's interface for dynamics, which can warn of a trajectory's energy whenever the search jumps to an unrelated structure. A real change of electronic state at a given structure shows against its single point, and is then listed as a doubt.", "states": "All of these are r²SCAN+rVV10's, unless a key names another method. An atom's number is its place in the cell, and a bonded neighbour is any atom within about 1.3 times the sum of the covalent radii, which at a saddle can be a mere contact. Energies count from the surface before the step, with any arriving gas far away. An imaginary wavenumber is from DFT's curvature along a direction that the optimiser's model gave, so its size is a lower limit. A slab's gap and edges are those of the whole thin slab at its k-points, surface states and underside included, so they aren't the material's own. Where a molecule has no bound empty level, its LUMO is a state of its box. The dipole is the whole cell's, and is positive where its positive end is on top. Lists of vibrations hold the other atoms still, and so can give a smaller imaginary one. Positions are those of the molecule and the atoms that hold it, with the vacuum along +z."}, "known_errors": ["This method's transition states missed our check against measurements: r²SCAN+rVV10 put 18 of 19, mostly of small molecules on silicon and metals, lower against the gas than experiments do, and was off by 0.38 eV on average (76% of their mean size, or 3.7 decades in a rate at 250 °C), and rev-vdW-DF2 by 0.30 eV (59%). A second check judged r²SCAN+rVV10's mean errors by pass marks that we fixed beforehand. Its measurements are mostly of small molecules, and its desorptions mostly of weakly bound ones, near 200 K. The 55 free-energy barriers to desorption from metals were 22% off, mostly too high, which passes, but is no better than guessing one value for all (rev-vdW-DF2 was 30% off, mostly too low, and misses). Without Au and Ag r²SCAN+rVV10's error is 32%, which would miss. The 31 on bare oxides and graphite were 18% off, which passes (rev-vdW-DF2 was 29% off, and misses). The 20 prefactors of desorption were 1.5 decades off, mostly too high, which only just passes, but is no better than guessing one value for all. The 16 free-energy barriers to a first reaction on metals were 26% off, mostly too low, which misses (rev-vdW-DF2 was 26% off, mostly too low, and misses). The 14 free-energy barriers to a layer's decomposition on metals were 51% off, mostly too high, which misses, and is no better than guessing one value for all (rev-vdW-DF2 was 50% off, and misses). The worst was four times too high, in a perfect layer that left its fragments no free site, and 3 more layers gave no value. The 10 chances that a precursor reacts at a collision were 4.2 decades off, too high in 8, which misses, and is no better than guessing one value for all (rev-vdW-DF2 was 4.0 decades off, too high in 8, and misses). About half of those references are our estimates from the dose that saturates a face, whereas the calculation is for its best site. The 12 chances that H₂ or CH₄ reacts at a collision with a metal were 1.6 decades off, too high in 12, which passes (rev-vdW-DF2 was 1.0 decades off, too high in 10, and passes). The 43 full layers' densities were 27% off, which misses. On metals the outcome was right for 42 of 43 molecules that react on heating, and 18 of 27 that leave whole, which misses. Another 5 of its slowest cases hadn't ended. No rate was checked for a precursor of Mo, Ru or Hf, on a native oxide, or for any precursor on a layer.", "In r²SCAN+rVV10, 39 bound states moved by 0.02 eV on average (1% of the binding), and by 0.2 eV at most. The tops of 34 fastest reactions moved by 0.11 eV (11% of the barrier): four were lower by 0.1 to 0.5 eV, and three were higher, the worst by 0.8 and 1.2 eV. Once a slower reaction's top fell by 0.5 eV, which made it the fastest. Both searches share their potentials and their rules for sites, so they can miss the same path.", "Outside the rates, energies are electronic ones, extrapolated to no smearing, with no zero-point, thermal or entropy terms and no spin–orbit coupling. They hold for this slab and coverage, and the slab's size wasn't varied for this case.", "The face is one ideal slab, without steps, defects or impurities other than any that its description names, and it carries one such molecule in each cell.", "These are calculated steps on ideal slabs, and no forecast of whether or where a film grows, even where the methods agree. A rule that we built on such steps called 22 of 50 published cases of selective deposition rightly (44%), where always saying “no selectivity” gets 25.", "The SiO₂ slab isn't in its lowest form. The values here count from the slab as it was prepared, unless they say otherwise."], "doubts": ["This is one patch of 1.5 nm² of one glass, whose sites differ from each other and from other patches'. It has strained small rings, and hollows about 5 Å deep."], "binding": {"value": {"quantity": "adsorption energy, which is negative where it binds. With its sign turned it's the barrier to desorption, if none lies in the way of adsorption", "eV": {"r²SCAN+rVV10": -0.96, "HSE06-D3(BJ)": -1.04, "optB88-vdW": -1.17, "rev-vdW-DF2": -0.81, "ωB97M-V": -0.96}, "agreement": "The slab's 5 methods with dispersion agree on the sign, and span 0.36 eV, or 37% of r²SCAN+rVV10's value."}, "relaxed_poses_above_the_lowest_in_r²SCAN+rVV10_eV": "0.00, 0.02, 0.03, 0.06, 0.12, 0.15, 0.18. These are the relaxations' own energies, before any search for a lower magnetic state.", "held_by": "2 hydrogen bonds between its O and the face's H", "shortest_distances_Å": {"its O to the face's H": 1.79}, "states": {"the surface alone": {"bonded_neighbours_Å": {"H93": "O92 0.96", "H101": "O100 0.96"}, "bader_charges_e": {"H93": 0.61, "H101": 0.62}, "gap_eV": {"r²SCAN+rVV10": 6.22, "HSE06-D3(BJ)": 7.34}, "band_edges_from_the_vacuum_eV": {"r²SCAN+rVV10": {"highest_filled": -8.15, "lowest_empty": -1.93}, "HSE06-D3(BJ)": {"highest_filled": -9.09, "lowest_empty": -1.75}}, "dipole_e_Å": -0.49}, "the free molecule": {"bonded_neighbours_Å": {"Ru102": "C117 1.91, C119 1.91, C121 1.91, C106 2.19, C107 2.19, C105 2.22, C108 2.22", "O118": "C117 1.15"}, "bader_charges_e": {"Ru102": 0.85, "O118": -1.19}, "homo_lumo_gap_eV": {"r²SCAN+rVV10": 4.21, "HSE06-D3(BJ)": 5.0}}, "the bound molecule": {"bonded_neighbours_Å": {"H93": "O92 0.96", "H101": "O100 0.97", "Ru102": "C117 1.86, C121 1.92, C119 1.93, C106 2.20, C107 2.20, C105 2.22, C108 2.23", "O118": "C117 1.17"}, "bader_charges_e": {"H93": 0.63, "H101": 0.65, "Ru102": 0.86, "O118": -1.26, "sum over the atoms from the gas": 0.03}, "gap_eV": {"r²SCAN+rVV10": 3.89, "HSE06-D3(BJ)": 4.69}, "dipole_e_Å": -0.31}}, "vibrations": {"method": "r²SCAN+rVV10, harmonic, with imaginary wavenumbers written as negative", "moving_atoms": "C9H10O3Ru", "zero_point_energy_less_the_reactants_eV": 0.05, "wavenumbers_per_cm": [3702, 3556, 3231, 3179, 3146, 3132, 3076, 3050, 3004, 2991, 2097, 2043, 1910, 1501, 1483, 1463, 1446, 1419, 1354, 1335, 1271, 1263, 1203, 1158, 1128, 1092, 1041, 1024, 1020, 961, 941, 910, 890, 860, 856, 854, 840, 818, 644, 597, 573, 556, 547, 537, 526, 495, 479, 467, 453, 444, 406, 405, 380, 350, 335, 250, 170, 154, 147, 105, 91, 82, 73, 59, 51, 47, 32, 22, 20]}, "positions_Å": "O92 -0.71 0.68 15.73; H93 -0.40 1.54 16.04; O100 -1.00 5.45 15.90; H101 -0.36 4.72 15.91; Ru102 3.64 3.40 16.21; C103 2.84 6.26 17.10; C104 2.74 5.42 18.38; C105 3.61 4.18 18.29; C106 4.93 4.29 17.75; C107 5.03 5.07 16.58; C108 3.79 5.63 16.11; H109 3.20 7.27 17.33; H110 1.86 6.38 16.65; H111 3.05 6.00 19.26; H112 1.70 5.12 18.57; H113 3.48 3.46 19.09; H114 5.78 3.73 18.11; H115 5.95 5.15 16.02; H116 3.82 6.09 15.13; C117 1.79 3.26 16.02; O118 0.63 3.23 15.97; C119 4.02 1.61 16.80; O120 4.19 0.58 17.27; C121 4.13 3.13 14.37; O122 4.38 3.01 13.26"}, "reactions": [{"sort": "loss of its CO to the gas", "equation": "Ru(chd)(CO)₃ → Ru(chd)(CO)₂* + CO", "reacting_bonds": {"where_the_path's_search_began": "at an OH bonded to one Si", "bonds_to_form": ["Ru102–O98"], "bonds_to_break": ["Ru102–C119"]}, "outcome": "One saddle was found on the path. The product has a lower form, which DFT relaxed from another start, and the way to it wasn't calculated.", "doubts": ["Some of these results are doubtful; see the notes after them."], "values": [{"quantity": "barrier, from the bound molecule to the highest saddle", "eV": {"r²SCAN+rVV10": 1.84, "HSE06-D3(BJ)": 1.83, "optB88-vdW": 1.75, "rev-vdW-DF2": 1.8, "ωB97M-V": 1.55}, "agreement": "The slab's 5 methods with dispersion span 0.29 eV, or 16% of r²SCAN+rVV10's value."}, {"quantity": "energy of the highest saddle, from the reactants apart", "eV": {"r²SCAN+rVV10": 0.87, "HSE06-D3(BJ)": 0.79, "optB88-vdW": 0.58, "rev-vdW-DF2": 0.99, "ωB97M-V": 0.59}, "agreement": "The slab's 5 methods with dispersion agree on the sign, and span 0.41 eV, or 47% of r²SCAN+rVV10's value."}, {"quantity": "reaction energy with all the products on the surface, from the reactants apart", "eV": {"r²SCAN+rVV10": 0.77, "HSE06-D3(BJ)": 0.62, "optB88-vdW": 0.49, "rev-vdW-DF2": 0.85, "ωB97M-V": 0.42}, "agreement": "The slab's 5 methods with dispersion agree on the sign, and span 0.43 eV, or 56% of r²SCAN+rVV10's value."}, {"quantity": "reaction energy with the by-product in the gas, from the reactants apart", "eV": {"r²SCAN+rVV10": 0.91, "HSE06-D3(BJ)": 0.76, "optB88-vdW": 0.65, "rev-vdW-DF2": 0.96, "ωB97M-V": 0.55}, "agreement": "The slab's 5 methods with dispersion agree on the sign, and span 0.41 eV, or 45% of r²SCAN+rVV10's value."}, {"quantity": "the same, with the product in its settled form", "eV": {"r²SCAN+rVV10": 0.72, "HSE06-D3(BJ)": 0.58, "optB88-vdW": 0.41, "rev-vdW-DF2": 0.78, "ωB97M-V": 0.39}, "agreement": "The slab's 5 methods with dispersion agree on the sign, and span 0.39 eV, or 54% of r²SCAN+rVV10's value."}, {"quantity": "desorption energy of the by-product, which includes the surface's relaxation afterwards, with no barrier searched for", "eV": {"r²SCAN+rVV10": 0.13, "HSE06-D3(BJ)": 0.14, "optB88-vdW": 0.16, "rev-vdW-DF2": 0.11, "ωB97M-V": 0.12}, "agreement": "The slab's 5 methods with dispersion agree on the sign, and span 0.05 eV, or 38% of r²SCAN+rVV10's value."}], "notes": ["Where two minima follow each other on the path, the saddle between them wasn't located. They can differ in conformation or in bonding."], "states": [{"state": "the path's start", "is": "a minimum", "energy_eV": -0.69, "lengths_Å": {"Ru102–O98": 3.73, "Ru102–C119": 1.92}, "bonded_neighbours_Å": {"O98": "H99 0.98, Si74 1.59", "Ru102": "C117 1.90, C119 1.92, C121 1.92, C106 2.20, C105 2.20, C107 2.21, C108 2.22", "C119": "O120 1.14, Ru102 1.92"}, "bader_charges_e": {"O98": -1.5, "Ru102": 0.87, "C119": 1.02, "sum over the atoms from the gas": 0.02}, "gap_eV": {"r²SCAN+rVV10": 3.61, "HSE06-D3(BJ)": 4.25}, "dipole_e_Å": -0.85}, {"state": "the saddle", "is": "a saddle", "energy_eV": 0.87, "lengths_Å": {"Ru102–O98": 2.7, "Ru102–C119": 3.04}, "angles_deg": {"C119–Ru102–O98": 64}, "imaginary_wavenumber_per_cm": 57, "bonded_neighbours_Å": {"O98": "H99 0.98, Si74 1.61", "Ru102": "C117 1.87, C121 1.87, C108 2.10, C107 2.18, C106 2.24, C105 2.29", "C119": "O120 1.13"}, "bader_charges_e": {"O98": -1.48, "Ru102": 0.82, "C119": 1.16}, "gap_eV": {"r²SCAN+rVV10": 2.65, "HSE06-D3(BJ)": 3.52}, "dipole_e_Å": -0.98}, {"state": "intermediate 1", "is": "a minimum", "energy_eV": 0.83, "lengths_Å": {"Ru102–O98": 2.46, "Ru102–C119": 3.82}}, {"state": "the path's end", "is": "a minimum", "energy_eV": 0.77, "lengths_Å": {"Ru102–O98": 2.39, "Ru102–C119": 5.58}, "bonded_neighbours_Å": {"O98": "H99 0.99, Si74 1.61, Ru102 2.39", "Ru102": "C121 1.87, C117 1.88, C108 2.10, C107 2.17, C106 2.22, C105 2.26, O98 2.39", "C119": "O120 1.12"}, "bader_charges_e": {"O98": -1.48, "Ru102": 0.84, "C119": 1.2}, "gap_eV": {"r²SCAN+rVV10": 3.08, "HSE06-D3(BJ)": 3.79}, "dipole_e_Å": -0.94}, {"state": "the surface after the step", "is": "a minimum", "lengths_Å": {"Ru102–O98": 2.4}, "bonded_neighbours_Å": {"O98": "H99 0.99, Si74 1.62", "Ru102": "C121 1.88, C117 1.88, C108 2.10, C107 2.17, C106 2.22, C105 2.26"}, "bader_charges_e": {"O98": -1.48, "Ru102": 0.84}, "gap_eV": {"r²SCAN+rVV10": 3.03, "HSE06-D3(BJ)": 3.74}, "band_edges_from_the_vacuum_eV": {"r²SCAN+rVV10": {"highest_filled": -5.57, "lowest_empty": -2.54}, "HSE06-D3(BJ)": {"highest_filled": -6.02, "lowest_empty": -2.28}}, "dipole_e_Å": -0.99}, {"state": "the leaving gas", "is": "a molecule of CO", "bonded_neighbours_Å": {"C119": "O120 1.13"}, "bader_charges_e": {"C119": 1.21}, "homo_lumo_gap_eV": {"r²SCAN+rVV10": 7.82, "HSE06-D3(BJ)": 9.19}}, {"state": "the settled product", "bonded_neighbours_Å": {"O98": "H99 0.99, Si74 1.63", "Ru102": "C117 1.87, C121 1.88, C108 2.10, C107 2.17, C106 2.21, C105 2.24"}, "bader_charges_e": {"O98": -1.46, "Ru102": 0.83}, "gap_eV": {"r²SCAN+rVV10": 3.1, "HSE06-D3(BJ)": 3.94}, "dipole_e_Å": -0.35}], "vibrations_at_its_top": {"method": "r²SCAN+rVV10, harmonic, with imaginary wavenumbers written as negative", "moving_atoms": "C9H8O3Ru", "zero_point_energy_less_the_reactants_eV": -0.04, "wavenumbers_per_cm": [3190, 3147, 3133, 3119, 3063, 3032, 2999, 2935, 2151, 2043, 1988, 1500, 1481, 1468, 1440, 1410, 1348, 1336, 1292, 1254, 1215, 1161, 1120, 1084, 1048, 1029, 1008, 974, 918, 894, 851, 845, 814, 803, 630, 599, 591, 564, 546, 514, 508, 485, 467, 435, 378, 309, 257, 213, 179, 127, 110, 104, 97, 87, 74, 70, 68, 54, 49, 37, 32, 28, -61]}, "positions_Å": {"the saddle": "Si74 7.39 1.85 14.88; O98 7.13 2.75 16.19; H99 7.48 3.66 16.16; Ru102 4.53 2.96 16.90; C103 1.70 3.51 16.07; C104 2.32 4.91 16.24; C105 3.80 4.91 15.94; C106 4.33 4.05 14.95; C107 3.80 2.74 14.86; C108 2.78 2.47 15.85; H109 1.02 3.47 15.20; H110 1.11 3.23 16.95; H111 1.84 5.63 15.57; H112 2.15 5.29 17.25; H113 4.32 5.85 16.11; H114 5.23 4.31 14.41; H115 4.18 2.01 14.16; H116 2.43 1.44 15.91; C117 3.91 3.48 18.58; O118 3.34 3.82 19.52; C119 6.40 5.09 18.00; O120 6.13 5.96 18.67; C121 4.81 1.19 17.43; O122 4.94 0.10 17.78", "the surface after the step": "Si74 7.36 1.88 14.85; O98 7.07 2.83 16.12; H99 7.45 3.74 16.04; Ru102 4.85 2.91 17.02; C103 1.96 3.79 17.07; C104 2.62 4.76 16.07; C105 3.84 4.14 15.42; C106 3.81 2.76 15.07; C107 3.24 1.87 16.00; C108 2.79 2.53 17.21; H109 0.96 3.48 16.73; H110 1.83 4.26 18.04; H111 1.90 5.03 15.28; H112 2.90 5.70 16.56; H113 4.41 4.80 14.77; H114 4.35 2.38 14.20; H115 3.24 0.80 15.85; H116 2.48 1.89 18.03; C117 5.11 4.37 18.19; O118 5.07 5.27 18.91; C121 5.30 1.59 18.27; O122 5.54 0.76 19.04"}, "notes_on_the_results": {"doubts": ["Another proposed path, which might be lower, came to nothing in DFT. What stays took another site."]}}, {"sort": "addition of the face's O–H to its chd ligand and its Ru", "equation": "O–H* + Ru(chd)(CO)₃ → O–Ru(CO)₃(chd·H)*", "outcome": "All the structures that it had calculated, on any proposed path, were then linked to their near neighbours. The top that is given is the highest structure on the lowest such chain from the whole molecule to a product of this sort, perhaps at another site. That product lies at about -0.7 eV in r²SCAN+rVV10, but the products that are given are the first search's. Any doubts or notes on a saddle or a path are the first search's.", "doubts": ["Its top is the highest structure on the lowest way through all that DFT's search calculated, and may be no true saddle."], "values": [{"quantity": "barrier, from the bound molecule to the approximate top", "eV": {"r²SCAN+rVV10": 0.88, "HSE06-D3(BJ)": 0.91, "optB88-vdW": 0.82, "rev-vdW-DF2": 0.77, "ωB97M-V": 0.86}, "agreement": "The slab's 5 methods with dispersion span 0.14 eV, or 16% of r²SCAN+rVV10's value."}, {"quantity": "energy of the approximate top, from the reactants apart", "eV": {"r²SCAN+rVV10": -0.08, "HSE06-D3(BJ)": -0.14, "optB88-vdW": -0.35, "rev-vdW-DF2": -0.04, "ωB97M-V": -0.1}, "agreement": "The slab's 5 methods with dispersion agree on the sign, and span 0.31 eV, about a value near zero."}, {"quantity": "reaction energy with all the products on the surface, from the reactants apart", "eV": {"r²SCAN+rVV10": -0.69, "HSE06-D3(BJ)": -0.61, "optB88-vdW": -0.9, "rev-vdW-DF2": -0.52, "ωB97M-V": -0.72}, "agreement": "The slab's 5 methods with dispersion agree on the sign, and span 0.38 eV, or 55% of r²SCAN+rVV10's value."}], "notes": ["Where two minima follow each other on the path, the saddle between them wasn't located. They can differ in conformation or in bonding."], "states": [{"state": "the approximate top", "lengths_Å": {"H99–C108": 1.37, "Ru102–O98": 3.2, "O98–H99": 1.43, "Ru102–C108": 2.31}, "bonded_neighbours_Å": {"O98": "Si74 1.59", "H99": "C108 1.37", "Ru102": "C119 1.88, C117 1.93, C121 1.94, C107 2.15, C106 2.21, C105 2.25, C108 2.31", "C108": "H116 1.09, H99 1.37, C107 1.48, C103 1.53, Ru102 2.31"}, "bader_charges_e": {"O98": -1.5, "H99": 0.32, "Ru102": 0.92, "C108": -0.23}, "gap_eV": {"r²SCAN+rVV10": 3.96, "HSE06-D3(BJ)": 4.88}, "dipole_e_Å": -0.3}, {"state": "the path's end", "is": "a minimum", "energy_eV": -0.69, "lengths_Å": {"H97–C105": 1.09, "Ru102–O98": 2.15, "O96–H97": 2.28, "H99–O96": 1.0, "Ru102–C105": 3.27, "O98–H99": 1.59}, "bonded_neighbours_Å": {"O96": "H99 1.00, Si72 1.61", "H97": "C105 1.09", "O98": "Si74 1.60, Ru102 2.15", "H99": "O96 1.00", "Ru102": "C121 1.86, C117 1.92, C119 1.95, C107 2.23, C108 2.29, C106 2.38, O98 2.15", "C105": "H97 1.09, H113 1.10, C106 1.51, C104 1.53"}, "bader_charges_e": {"O96": -1.52, "H97": 0.04, "O98": -1.49, "H99": 0.66, "Ru102": 1.03, "C105": 0.07, "sum over the atoms from the gas": 0.7}, "gap_eV": {"r²SCAN+rVV10": 3.85, "HSE06-D3(BJ)": 4.72}, "dipole_e_Å": 0.19}]}], "rates": {"about": "Rates are by transition-state theory, from each named method's energies on r²SCAN+rVV10's structures, with a value for each temperature. The spread is the range of the methods' logarithms. rev-vdW-DF2 and optB88-vdW are close kin, so their agreement shows little. Gases are ideal, with their translation, rigid rotation, symmetry number and spin. Calculated vibrations are r²SCAN+rVV10's harmonic ones, of the whole molecule and of the surface's light atoms that it engages. A small imaginary one counts as real, and any under 50 cm⁻¹ is raised to that. Estimated vibrations come from a rule of ours, which turns a gas's rigid motions into soft vibrations and is fitted to calculated ones, so their prefactors are only typical ones. On 919 calculated states, most of them outside that fit, it misses the free energy's thermal part by 12% on average (about 13-fold in a rate at 280 °C), and by far more with bulky ligands, so it's shifted to match a like calculated state where there is one. Every site is taken to cover 0.2 nm², to match the calculated one, to ignore its neighbours and to trap each molecule that strikes it while it's empty. Desorption follows from that by detailed balance. “At once” marks a constant over kT/h, about 10¹³ s⁻¹, where this theory fails and no spread is given. A reaction's rate is how fast an unreacted site is converted for good, if that were its only reaction. A product can fall back until its by-product leaves, or until a further step uses it up, which is assumed to take a second. Only the time that a site spends unreacted is counted, so a rate can exceed that step's. The rate includes the wait for a molecule, so it can't exceed the collisions, and methods that all reach that limit may still differ on the barrier. Tunnelling, other conformers and a weakly bound molecule's free gliding are left out, so the spread isn't the whole error. These are single steps on an ideal face, and not rates of growth.", "celsius": [150, 250, 350, 450], "gas_pressure_Pa": 10, "log10_collisions_with_a_site_per_second": [4.2, 4.2, 4.1, 4.1], "the_whole_molecule": {"vibrations": "calculated", "entropy_of_adsorption_J_per_mol_K_at_250_C_and_1_bar": -212, "desorption": {"log10_prefactor_per_second_at_250_C": 19.0, "arrhenius_activation_energy_eV_at_250_C": {"r²SCAN+rVV10": 0.85, "rev-vdW-DF2": 0.7, "optB88-vdW": 1.06, "HSE06-D3(BJ)": 0.93, "ωB97M-V": 0.85}, "log10_rate_constant_per_second": {"r²SCAN+rVV10": [8.9, 10.8, 12.1, 13.0], "rev-vdW-DF2": [10.7, 12.3, "at once", "at once"], "optB88-vdW": [6.4, 8.8, 10.4, 11.6], "HSE06-D3(BJ)": [7.9, 10.1, 11.5, 12.5], "ωB97M-V": [8.9, 10.8, 12.1, 13.0], "spread": [4.3, 3.5, null, null]}}, "log10_share_of_sites_taken_if_it_did_not_react": {"r²SCAN+rVV10": [-4.7, -6.7, -8.0, -8.9], "rev-vdW-DF2": [-6.5, -8.1, -9.2, -10.0], "optB88-vdW": [-2.2, -4.7, -6.3, -7.5], "HSE06-D3(BJ)": [-3.7, -5.9, -7.4, -8.4], "ωB97M-V": [-4.7, -6.7, -8.0, -9.0], "spread": [4.3, 3.4, 2.9, 2.5]}}, "reactions": [{"equation": "Ru(chd)(CO)₃ → Ru(chd)(CO)₂* + CO", "vibrations": "calculated and estimated", "over_its_transition_state_from_the_bound_molecule": {"log10_prefactor_per_second_at_250_C": 14.9, "arrhenius_activation_energy_eV_at_250_C": {"r²SCAN+rVV10": 1.82, "rev-vdW-DF2": 1.78, "optB88-vdW": 1.73, "HSE06-D3(BJ)": 1.81, "ωB97M-V": 1.53}, "log10_rate_constant_per_second": {"r²SCAN+rVV10": [-6.7, -2.6, 0.2, 2.2], "rev-vdW-DF2": [-6.3, -2.3, 0.5, 2.5], "optB88-vdW": [-5.7, -1.8, 0.9, 2.8], "HSE06-D3(BJ)": [-6.7, -2.6, 0.2, 2.3], "ωB97M-V": [-3.4, 0.1, 2.5, 4.2], "spread": [3.3, 2.7, 2.3, 2.0]}}, "log10_reverse_rate_constant_per_second": {"r²SCAN+rVV10": [11.4, 11.7, 11.9, 12.1], "rev-vdW-DF2": [10.8, 11.2, 11.5, 11.8], "optB88-vdW": [11.4, 11.7, 12.0, 12.1], "HSE06-D3(BJ)": [10.5, 11.0, 11.4, 11.6], "ωB97M-V": [10.5, 11.0, 11.4, 11.6], "spread": [0.9, 0.7, 0.6, 0.5]}, "desorption_of_its_by_product": {"log10_prefactor_per_second_at_250_C": 13.5, "arrhenius_activation_energy_eV_at_250_C": {"r²SCAN+rVV10": 0.1, "rev-vdW-DF2": 0.08, "optB88-vdW": 0.12, "HSE06-D3(BJ)": 0.11, "ωB97M-V": 0.09}, "log10_rate_constant_per_second": {"r²SCAN+rVV10": [12.3, 12.5, 12.7, 12.7], "rev-vdW-DF2": [12.5, 12.7, 12.8, 12.9], "optB88-vdW": [12.0, 12.3, 12.4, 12.6], "HSE06-D3(BJ)": [12.2, 12.4, 12.6, 12.7], "ωB97M-V": [12.4, 12.6, 12.7, 12.8], "spread": [0.5, 0.4, 0.4, 0.3]}}, "log10_chance_that_a_colliding_molecule_reacts_before_it_leaves": {"r²SCAN+rVV10": [-15.7, -13.5, -12.0, -10.9], "rev-vdW-DF2": [-17.0, -14.6, -12.9, -11.7], "optB88-vdW": [-12.3, -10.7, -9.7, -8.9], "HSE06-D3(BJ)": [-14.6, -12.6, -11.3, -10.3], "ωB97M-V": [-12.3, -10.7, -9.7, -8.9], "spread": [4.7, 3.9, 3.2, 2.8]}, "log10_rate_per_site_per_second_if_it_were_the_only_reaction": {"r²SCAN+rVV10": [-11.5, -9.3, -7.9, -6.8], "rev-vdW-DF2": [-12.8, -10.4, -8.8, -7.6], "optB88-vdW": [-8.1, -6.6, -5.6, -4.8], "HSE06-D3(BJ)": [-10.4, -8.5, -7.2, -6.2], "ωB97M-V": [-8.1, -6.6, -5.6, -4.8], "spread": [4.7, 3.8, 3.2, 2.8]}}, {"equation": "O–H* + Ru(chd)(CO)₃ → O–Ru(CO)₃(chd·H)*", "note": "An approximate top stands in for its transition state, so its rate is rough. By r²SCAN+rVV10 at 150 °C its product mostly falls back, so its rate rests on the assumed further step, and would be higher if that is quicker.", "vibrations": "calculated", "over_its_transition_state_from_the_bound_molecule": {"log10_prefactor_per_second_at_250_C": 13.4, "arrhenius_activation_energy_eV_at_250_C": {"r²SCAN+rVV10": 0.77, "rev-vdW-DF2": 0.66, "optB88-vdW": 0.71, "HSE06-D3(BJ)": 0.8, "ωB97M-V": 0.75}, "log10_rate_constant_per_second": {"r²SCAN+rVV10": [4.2, 6.0, 7.2, 8.1], "rev-vdW-DF2": [5.6, 7.1, 8.1, 8.8], "optB88-vdW": [4.9, 6.5, 7.6, 8.5], "HSE06-D3(BJ)": [3.9, 5.7, 7.0, 7.9], "ωB97M-V": [4.5, 6.2, 7.3, 8.2], "spread": [1.7, 1.4, 1.1, 0.9]}}, "log10_reverse_rate_constant_per_second": {"r²SCAN+rVV10": [7.8, 8.9, 9.7, 10.3], "rev-vdW-DF2": [9.3, 10.2, 10.8, 11.2], "optB88-vdW": [8.5, 9.5, 10.2, 10.7], "HSE06-D3(BJ)": [9.3, 10.2, 10.8, 11.2], "ωB97M-V": [7.7, 8.8, 9.6, 10.2], "spread": [1.6, 1.4, 1.2, 1.0]}, "log10_rate_of_first_reaching_its_product_per_site_per_second": {"r²SCAN+rVV10": [-0.4, -0.7, -0.8, -0.9], "rev-vdW-DF2": [-0.9, -1.1, -1.2, -1.2], "optB88-vdW": [2.7, 1.9, 1.3, 0.9], "HSE06-D3(BJ)": [0.2, -0.2, -0.4, -0.5], "ωB97M-V": [-0.2, -0.5, -0.7, -0.8], "spread": [3.6, 3.0, 2.5, 2.1]}, "log10_rate_per_site_per_second_if_it_were_the_only_reaction": {"r²SCAN+rVV10": [-8.2, -9.6, -10.5, -11.2], "rev-vdW-DF2": [-10.3, -11.3, -11.9, -12.4], "optB88-vdW": [-5.8, -7.6, -8.9, -9.7], "HSE06-D3(BJ)": [-9.1, -10.4, -11.2, -11.7], "ωB97M-V": [-7.9, -9.3, -10.3, -11.0], "spread": [4.5, 3.7, 3.0, 2.7]}}]}, "run_times": ["placing of the adsorbate's starts, by geometry alone: 3 s on 4 vCPUs (AMD EPYC).", "relaxations with a learned potential, and not DFT, 2 runs (122 atoms): 2 to 51 s each on one shared H100.", "anneals by molecular dynamics, and relaxations with a learned potential, and not DFT, 3 runs (120 to 122 atoms): 32 to 63 s each on one shared H100.", "search for poses with the learned potential PET-MAD-S 1.6.0 and D3 (122 atoms): 1,329 s on 16 vCPUs (AMD EPYC).", "r²SCAN+rVV10 relaxation, with the learned potential PET-MAD choosing the steps, 13 runs (101 to 122 atoms): 36 to 263 s each on 16 vCPUs (AMD EPYC, Intel Xeon).", "r²SCAN+rVV10 single point, with a search for lower electronic states, 17 runs (101 to 122 atoms): 45 to 162 s each on 16 vCPUs (AMD EPYC, Intel Xeon).", "r²SCAN+rVV10 relaxation of a molecule in the DFT code, with the learned potential PET-MAD choosing the steps, 2 runs (2 to 21 atoms): 17 to 39 s each on 8 vCPUs (AMD EPYC).", "r²SCAN+rVV10 single point of a molecule in the DFT code, with a search for lower electronic states, 2 runs (2 to 21 atoms): 18 to 40 s each on 8 vCPUs (AMD EPYC).", "search for the step's paths with the learned potential PET-MAD and D3(BJ), 2 runs (122 atoms): 3,688 to 4,080 s each on 16 vCPUs (AMD EPYC, Intel Xeon).", "first guesses at the step's saddles with the learned potential PET-MAD and D3(BJ), 2 runs (122 atoms): 332 to 539 s each on 16 vCPUs (AMD EPYC).", "searches for saddles and their ends with a learned potential, and not DFT, 6 runs (122 atoms): 39 to 347 s each on one shared H100.", "turning groups about their bonds, with no energies, 2 runs: 2 to 4 s each on 4 vCPUs (AMD EPYC).", "checks of the proposed structures with the learned potential PET-MAD and D3(BJ), 2 runs (122 atoms): 278 to 411 s each on 8 vCPUs (AMD EPYC).", "r²SCAN+rVV10 search for saddles and their ends in the DFT code, with the learned potential PET-MAD choosing the steps, 2 runs (122 atoms): 3,593 to 4,325 s each on 16 vCPUs (AMD EPYC).", "rev-vdW-DF2 single point of a molecule in the DFT code, with a search for lower electronic states, 2 runs (2 to 21 atoms): 13 to 34 s each on 8 vCPUs (AMD EPYC).", "optB88-vdW single point of a molecule in the DFT code, with a search for lower electronic states, 2 runs (2 to 21 atoms): 15 to 30 s each on 8 vCPUs (AMD EPYC).", "HSE06-D3(BJ) single point of a molecule in the DFT code, with a search for lower electronic states (21 atoms): 9 s on one H200.", "ωB97M-V single point of a molecule in the DFT code, with a search for lower electronic states (21 atoms): 17 s on one H200.", "rev-vdW-DF2 single point, with a search for lower electronic states, 3 runs (101 to 122 atoms): 30 to 64 s each on 16 vCPUs (AMD EPYC).", "optB88-vdW single point, with a search for lower electronic states, 3 runs (101 to 122 atoms): 29 to 139 s each on 16 vCPUs (AMD EPYC, Intel Xeon).", "HSE06-D3(BJ) single point, with a search for lower electronic states (101 atoms): 13 s on one H200.", "ωB97M-V single point, with a search for lower electronic states (101 atoms): 31 s on one H200.", "rev-vdW-DF2 single points on 4 structures in the DFT code, with a search for lower electronic states, 2 runs (122 atoms): 173 to 181 s each on 16 vCPUs (AMD EPYC).", "optB88-vdW single points on 4 structures in the DFT code, with a search for lower electronic states, 2 runs (122 atoms): 200 to 230 s each on 16 vCPUs (AMD EPYC).", "HSE06-D3(BJ) single points on 4 structures in the DFT code, with a search for lower electronic states (122 atoms): 73 s on one H200.", "ωB97M-V single points on 4 structures in the DFT code, with a search for lower electronic states, 2 runs (122 atoms): 141 to 143 s each on one H200.", "HSE06-D3(BJ) single point of a molecule in the DFT code, with a search for lower electronic states (2 atoms): 14 s on 8 vCPUs (AMD EPYC).", "ωB97M-V single point of a molecule in the DFT code, with a search for lower electronic states (2 atoms): 29 s on 8 vCPUs (AMD EPYC).", "HSE06-D3(BJ) single points on 4 structures in the DFT code, with a search for lower electronic states (122 atoms): 58 s on one H100.", "r²SCAN+rVV10 force constants by finite differences in the DFT code, 12 runs (101 to 122 atoms): 98 to 1,068 s each on 16 vCPUs (AMD EPYC).", "r²SCAN+rVV10 force constants by finite differences in the DFT code (21 atoms): 882 s on 8 vCPUs (AMD EPYC).", "HSE06-D3(BJ) single point, with a search for lower electronic states, 2 runs (122 atoms): 16 to 25 s each on one H100.", "ωB97M-V single point, with a search for lower electronic states, 2 runs (122 atoms): 33 to 37 s each on one H100.", "r²SCAN+rVV10 single point, with a search for lower electronic states, 2 runs (101 to 122 atoms): 49 to 94 s each on 32 vCPUs (AMD EPYC, Intel Xeon).", "r²SCAN+rVV10 relaxation, with the learned potential PET-MAD choosing the steps (101 atoms): 125 s on 32 vCPUs (Intel Xeon).", "r²SCAN+rVV10 force constants by finite differences in the DFT code, 2 runs (122 atoms): 1,093 to 1,225 s each on 32 vCPUs (Intel Xeon).", "rev-vdW-DF2 single point, with a search for lower electronic states (122 atoms): 26 s on 32 vCPUs (AMD EPYC).", "optB88-vdW single point, with a search for lower electronic states (122 atoms): 66 s on 32 vCPUs (Intel Xeon).", "HSE06-D3(BJ) single point, with a search for lower electronic states (120 atoms): 180 s on 16 vCPUs (AMD EPYC).", "a run of the DFT code that needed more memory (120 atoms): 684 s on 16 vCPUs (Intel Xeon).", "ωB97M-V single point, with a search for lower electronic states (120 atoms): 1,030 s on 32 vCPUs (Intel Xeon)."]}